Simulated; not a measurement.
{"step": "C2H5* → CH3CH* + H*", "face": "Ru(10-15)", "about": "Part of a network of reactions for the thermal atomic layer deposition of Ru on itself. The slab was cut from the crystal at rev-vdW-DF2's lattice (a = 2.711, c = 4.276 Å), and is 7.2 Å thick, with its lowest 50% of atoms held. It has narrow (0001) terraces, between steps of both close-packed sorts. In rev-vdW-DF2's tests of this slab with Cl, CO and an adatom, a finer k-mesh than the energies' moved an energy of adsorption by up to 0.01 eV (0.6%), a wider cell (where the site was the same) by 0.01 eV (0.6%), and more held layers by 0.13 eV (7.0%), where the percentages are of those energies' mean size.", "method": "Plane-wave PAW DFT in our DFT code. rev-vdW-DF2 made the structures and vibrations, from starts that learned potentials proposed, and r²SCAN+rVV10, optB88-vdW and RPBE are single points on those structures. optB88-vdW is close kin to rev-vdW-DF2, so their agreement shows little, and RPBE has no dispersion, so it binds large fragments too weakly. A star marks what is adsorbed. Each fragment is alone in its cell on a clean face, where a film that grows is crowded and rough. Energies are electronic, with no zero-point energy unless they say so. The slab is Ru80, with its lowest 40 atoms held, in a cell of 1.35 nm² by 25 Å, with a dipole correction. Its k-mesh is 2×2 shifted for structures and 3×3 for energies, which are extrapolated from a Gaussian smearing of 0.2 eV. Each energy had a search for lower electronic states. rev-vdW-DF2's also tested for a magnet, and the other methods have spin only where it found one. Wavenumbers are with the slab held still, so by the reduced mass the stretch of a bond to one of its atoms is too low, by up to about half where that atom is much the lighter. Reactants and products are each at their lowest found, and apart, from runs that aren't among those timed here. Atoms count as bonded within 1.22 times the sum of their covalent radii plus 0.1 Å, and hollows of different stacking aren't told apart.", "search": "The learned potential PET-MAD began 18 scans and 40 guesses with the bonds half made, and refined the lowest, which it also tried at 24 other places. Another learned potential climbed from 32 copies of the lowest tops. DFT tried 3 of the lowest paths, and a lower one may exist. Moves between sites and conformers are taken to be faster than the step. One calculator jumped between all these structures, which is the likely cause of any warning on its trajectory's energy.", "known_errors": ["Against 15 barriers of small molecules on Ru, Rh, Ir and NiAl, derived from measurements (three are those of functionals that match molecular beams, one of them RPBE), the mean absolute error was 0.41 eV (46% of the mean size) in rev-vdW-DF2, 0.50 (55%) in r²SCAN+rVV10, 0.35 (39%) in optB88-vdW and 0.16 (18%) in RPBE. On average rev-vdW-DF2 put the 7 from the gas 0.56 eV (77%) too low, the 5 splittings on the surface 0.29 eV (31%) too low and the 3 recombinations 0.28 eV (22%) too high. In rev-vdW-DF2, 29 differences between them of over 0.2 eV (0.87 on average) were 58% off, and 86% had the right sign. So rev-vdW-DF2 missed our pass mark (0.2 eV and 25%, with differences under 50% off and 85% right in sign). RPBE met it. Trends between faces are barely tested. No measured case had a halogen, a precursor or a large ligand, or was on Mo or a silicide.", "A random 162 steps were searched again on PET-MAD alone, about three times as hard and from another seed. In rev-vdW-DF2 its top was over 0.1 eV lower (about 14% of a typical barrier) in 24, and that much higher in 11. Only 10 of the lower ones were converged saddles that lead to the products, and those were at most 0.5 eV lower.", "As a test of the program alone, VASP made r²SCAN+rVV10 single points on the same structures for 1099 steps of smaller fragments without spin. Its barriers differed from our DFT code's by a mean 0.004 eV (0.6% of their mean size), and by at most 0.03."], "outcome": "The top is a saddle that was converged on DFT's forces, with a negative curvature along its mode. DFT relaxations from its two sides gave the structures before and after it. Those could stop at 0.05 eV/Å, so either may be a shelf and no true minimum.", "top_above_the_reactants_eV": {"rev-vdW-DF2": 0.44, "r²SCAN+rVV10": 0.48, "optB88-vdW": 0.43, "RPBE": 0.41, "range": "0.07 eV, 16% of their mean size (0.05 eV without RPBE)"}, "reaction_energy_eV": {"rev-vdW-DF2": -0.22, "r²SCAN+rVV10": -0.24, "optB88-vdW": -0.25, "RPBE": -0.23, "range": "0.03 eV, 13% of their mean size (0.03 eV without RPBE)", "signs": "agree"}, "rates": {"about": "By transition-state theory, at kT/h over the highest in free energy of the top and the two sides, with no tunnelling, diffusion or count of equivalent paths. Where two fragments meet, a constant is per site, and is to be multiplied by both coverages. The adsorbate's atoms vibrate harmonically on a rigid slab, with imaginary modes and those under 50 cm⁻¹ raised to that, which understates the entropy of what is loosely bound.", "°C": [200, 300, 400], "forward": {"rev-vdW-DF2_zero_point_change_to_the_top_eV": -0.1, "rev-vdW-DF2_prefactor_over_the_top_at_300_°C_per_s": "1.8e+13", "log10_rate_constant_per_s": {"rev-vdW-DF2": [9.5, 10.2, 10.8], "r²SCAN+rVV10": [9.1, 9.9, 10.5], "optB88-vdW": [9.7, 10.4, 10.9], "RPBE": [9.8, 10.5, 11.0], "range": [0.7, 0.6, 0.5], "range_without_RPBE": [0.6, 0.5, 0.4]}}, "backward": {"rev-vdW-DF2_zero_point_change_to_the_top_eV": 0.01, "rev-vdW-DF2_prefactor_over_the_top_at_300_°C_per_s": "7.3e+12", "log10_rate_constant_per_s": {"rev-vdW-DF2": [5.7, 6.9, 7.8], "r²SCAN+rVV10": [5.1, 6.4, 7.4], "optB88-vdW": [5.5, 6.8, 7.7], "RPBE": [5.9, 7.1, 8.0], "range": [0.8, 0.7, 0.6], "range_without_RPBE": [0.6, 0.5, 0.4]}}}, "in_rev-vdW-DF2": {"apart": {"C2H5*": "C to 2 Ru; C to 1 Ru; H to 1 Ru", "CH3CH*": "C to 2 Ru", "H*": "H to 2 Ru"}, "along_the_path": {"before": {"eV_against_the_top_on_the_structures_mesh": -0.33, "parting_C1–H2_Å": 1.15, "bonded": "C to 2 Ru; H to 1 Ru"}, "top": {"eV_against_the_top_on_the_structures_mesh": 0.0, "parting_C1–H2_Å": 1.61, "bonded": "C to 2 Ru; H to 1 Ru"}, "after": {"eV_against_the_top_on_the_structures_mesh": -0.57, "parting_C1–H2_Å": 2.81, "bonded": "C to 2 Ru; H to 2 Ru"}}, "at_the_top": {"bonds_to_the_slab_Å": {"C1–Ru(s)": [2.1, 2.11], "H2–Ru(s)": [1.67]}, "own_bonds_Å": {"C1–H3": 1.1, "C1–C4": 1.52, "C4–H5": 1.1, "C4–H6": 1.1, "C4–H7": 1.1}, "bader_charge_e": -0.3, "bader_charges_e": {"C1": -0.32, "H2": -0.07, "H3": 0.04, "C4": 0.01, "H5": 0.01, "H6": 0.01, "H7": 0.02}, "work_function_eV": {"clean": 4.87, "with_it": 4.62}, "d_band_centre_of_the_bonded_atoms_when_clean_eV": -1.36, "largest_move_of_a_slab_atom_Å": 0.09, "wavenumbers_cm-1": "826i 69 105 145 205 301 449 515 855 935 975 999 1197 1338 1411 1419 1832 2907 2924 2963 2990", "structure_Å": "C1 0.00 0.00 1.64; H2 0.31 1.58 1.64; H3 0.91 -0.14 2.24; C4 -1.27 -0.17 2.46; H5 -1.30 0.56 3.29; H6 -2.18 -0.05 1.86; H7 -1.29 -1.17 2.92; Ru(s) -0.15 1.38 0.05; Ru(s) 0.18 -1.39 0.08"}}, "run_times": ["a search for a fragment's poses with the learned potential PET-MAD (87 atoms): 166 s on 16 vCPUs (AMD EPYC).", "a search for a step's saddles with the learned potential PET-MAD (87 atoms): 699 s on 16 vCPUs (AMD EPYC).", "rev-vdW-DF2 search for a saddle and its ends in our DFT code, with the learned potential PET-MAD choosing the steps (87 atoms): 4,318 s on 16 vCPUs (Intel Xeon).", "rev-vdW-DF2 relaxation of a slab in our DFT code (80 atoms): 45 s on 16 vCPUs (AMD EPYC).", "rev-vdW-DF2 single point on a slab in our DFT code, with a search for lower electronic states, 3 runs (80 to 87 atoms): 31 to 517 s each on 16 vCPUs (AMD EPYC).", "r²SCAN+rVV10 single point on a slab in our DFT code, with a search for lower electronic states, 2 runs (80 to 87 atoms): 170 to 271 s each on 16 vCPUs (AMD EPYC).", "optB88-vdW single point on a slab in our DFT code, with a search for lower electronic states, 2 runs (80 to 87 atoms): 45 to 234 s each on 16 vCPUs (AMD EPYC, Intel Xeon).", "RPBE single point on a slab in our DFT code, with a search for lower electronic states, 2 runs (80 to 87 atoms): 39 to 141 s each on 16 vCPUs (AMD EPYC, Intel Xeon).", "searches for saddles and their ends with a learned potential, and not DFT (87 atoms): 14 s on one shared H100.", "rev-vdW-DF2 force constants of an adsorbate by finite differences in our DFT code, 2 runs (87 atoms): 529 to 608 s each on 16 vCPUs (AMD EPYC)."]}